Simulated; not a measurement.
{"formula": "TbAgTe2", "space_group": "P-42_1m", "property": "electric field gradients and quadrupole couplings", "method": {"name": "r²SCAN+rVV10", "program": "our DFT code", "known_error": "In our tests on 74 crystals, 83 quadrupole couplings of various elements lay typically 10% from the measured ones, and within 25% four times in five, though small ones can be far off."}, "notes": ["The gradients are for atoms at rest. Vzz is the tensor's principal value of largest size.", "Spin–orbit coupling is left out, which can move the gradients at and beside Te. In our tests it moved some heavy elements' by next to nothing, and Bi's in Bi₂Se₃ by over half.", "The remaining notes are on the crystal's structure and ground state.", "Tb is calculated as trivalent, with its 4f electrons held in the core, so their moment and levels are left out. Its PAW file is pslibrary's, regenerated with an added f projector that was set by agreement with VASP.", "r²SCAN+rVV10 puts Cu's and Ag's filled d levels too high, so such a compound's gap is typically 0.6 to 1.1 eV too narrow, and can close.", "The ground state's values with spin–orbit coupling are our DFT code's without it, plus the changes that VASP finds in r²SCAN, since our DFT code can't add it with our PAW files that hold 4f electrons in the core."], "caution": "Some of these results are doubtful; see the notes after them.", "structure": {"cell": {"a": 7.106, "c": 4.643}, "sites": [["Ag", "2a", 0, 0, 0], ["Tb", "2c", 0, 0.5, 0.1949], ["Te", "4e", 0.2031, 0.7031, 0.7099]], "relaxed_in": "r²SCAN+rVV10", "starting_structure": "a calculated one from the Materials Project"}, "values": {"sites": {"Ag": {"Vzz_1e21_V_per_m2": 4.31, "asymmetry": 0.0, "Vzz_axis": "along c"}, "Tb": {"Vzz_1e21_V_per_m2": null}, "Te": {"Vzz_1e21_V_per_m2": 13.3, "asymmetry": 0.88}}}, "ground_state": {"method": "r²SCAN+rVV10", "program": "our DFT code", "energy_above_hull_meV_per_atom": 0, "magnetic_order_without_4f_moments": "none"}, "notes_on_the_results": {"notes": ["In 10²¹ V/m², Vzz comes out as −2.75 (asymmetry 0.60) at Tb. That isn't given as a value, since the 4f electrons are frozen as a round shell, which leaves out their own gradient.", "By Löwdin's projections, Ag's d orbitals hold 9.89 electrons, and dxy + dx²−y² − (dxz + dyz)/2 − dz² is −0.02, with z along the axis of Vzz. These counts move charge from anions to cations, so they compare only between sites with like neighbours, and to about 0.03 electron. A positive imbalance makes Vzz more positive, but uneven p orbitals, which aren't counted, often outweigh it.", "Where the asymmetry is near 1, Vzz's sign and axis say little."]}, "run_times": {"this_property": ["Our DFT code, r²SCAN+rVV10 single point with electric field gradients (8 atoms, 160 k-points): 19 s on 4 vCPUs (AMD EPYC).", "Our DFT code, r²SCAN+rVV10 single point (8 atoms, 160 k-points): 29 s on 4 vCPUs (AMD EPYC).", "Together these used 3.2 vCPU-minutes."]}}